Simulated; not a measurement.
{"formula": "Cs2NpO2F4", "space_group": "C2/m", "property": "relaxed structure and formation energy", "method": {"name": "r²SCAN", "program": "dft", "known_error": "On compounds of Pa to Cm in our tests, with or without rVV10, it missed over 50 measured formation enthalpies by 0.07 to 0.08 eV per atom and 147 volumes by 2.2% on average."}, "notes": ["A learned potential took the relaxation's first steps, and DFT finished it. No distortion of lower symmetry was looked for, except any that an order of spins or orbitals brings, so the crystal may be unstable against one.", "The values with spin–orbit coupling rest on a further run, with no atom moved and the spins started along c. All the others leave it out. With Pa to Cm we haven't tested the coupling's effect on the formation energy against measurement, and it can differ much between functionals and between programs.", "The hull is built from a list of measured and predicted phases of these elements, in the same method. Most of those were relaxed by a learned potential and then loosely by DFT, which in a few left the potential's cell as it was.", "In our tests the cohesive energies of Th to Cm missed by up to 1 eV per atom.", "The formation energy is relative to bcc Cs, α-Np, O₂ molecules and F₂ molecules.", "Our list of phases has no other structure of this formula, so none was compared.", "A partly filled 5f shell has several states in r²SCAN, and a calculation can end in one that is up to 0.1 eV per atom above the lowest, with another gap and another ranking of the magnetic orders.", "The moments on neptunium are the spins alone, without the orbital moment, which opposes the spin and is usually as large or larger. The real moments on neptunium, and their order, may be quite different, or they may vanish.", "Neptunium has no stable isotope, so this crystal is radioactive.", "With spin–orbit coupling a gap in r²SCAN is usually too narrow, so it needn't be nearer the real one than the gap without.", "r²SCAN can choose the wrong magnetic order, or give one to a crystal that really has none."], "caution": "Some of these results are doubtful; see the notes after them.", "values": {"formation_energy_eV_per_atom": -3.254, "energy_above_hull_meV_per_atom": 0, "cohesive_energy_eV_per_atom": 4.91, "band_gap_eV": 1.71, "gap_is_direct": true, "least_direct_gap_eV": 1.71, "density_g_per_cm3": 5.56, "volume_Å3_per_atom": 20.29, "magnetic_order": "ferromagnetic", "kind_of_order_is_decided_in_this_method": false, "net_moment_μB_per_formula_unit": 1.0, "formation_energy_with_spin_orbit_eV_per_atom": -3.271, "band_gap_with_spin_orbit_eV": 1.34, "dimensions_of_bonding": 3, "is_polar": false, "nearest_neighbours_Å": {"Np–O": 1.79, "Np–F": 2.18, "Cs–F": 3.07}, "neighbours": {"Cs": "8 F (2 at 3.07, 4 at 3.23 and 2 at 3.25 Å) and 4 O (1 at 3.24, 2 at 3.36 and 1 at 3.51 Å) [CsF₈O₄ anticuboctahedron]", "Np": "2 O at 1.79 Å (180° apart) and 4 F at 2.18 Å [NpO₂F₄ octahedron, uneven bonds, angles 85 to 95°]", "O": "1 Np at 1.79 Å and 4 Cs (1 at 3.24, 2 at 3.36 and 1 at 3.51 Å)", "F": "1 Np at 2.18 Å and 4 Cs (1 at 3.07, 2 at 3.23 and 1 at 3.25 Å)"}, "lowest_mixture_of_other_formulas": [{"formula": "Cs3NpO2F5", "space_group": "I4_1/amd", "share_of_atoms": 0.733, "formation_energy_eV_per_atom": -3.195, "structure_is_by_analogy": true}, {"formula": "CsNp2O4F5", "space_group": "Cmcm", "share_of_atoms": 0.267, "formation_energy_eV_per_atom": -3.288, "structure_is_by_analogy": true}], "energy_above_that_mixture_meV_per_atom": -35}, "structure": {"cell": {"a": 11.015, "b": 6.635, "c": 4.999, "beta": 91.55}, "sites": [["Cs", "4i", 0.3366, 0, 0.6981], ["Np", "2a", 0, 0, 0], ["O", "4i", 0.1308, 0, 0.2212], ["F", "8j", 0.0857, 0.242, 0.7773]], "relaxed_in": "r²SCAN", "before_relaxation": {"source": "a calculated one from the Alexandria database", "space_group": "C2/m", "cell": {"a": 11.23, "b": 6.708, "c": 5.151, "beta": 91.51}, "sites": [["Cs", "4i", 0.3357, 0, 0.6929], ["Np", "2a", 0, 0, 0], ["O", "4i", 0.1318, 0, 0.2157], ["F", "8j", 0.0836, 0.2394, 0.7796]]}}, "notes_on_the_results": {"notes": ["The lowest orders that were compared lie within 1 meV per magnetic atom of each other, so in this method the crystal would order only below about 10 K, if at all, unless other pairs of spins couple more strongly.", "The relaxed crystal is itself among the listed phases, one from Alexandria.", "The magnetic order is undecided, since the lowest states are too close to rank with confidence.", "The band gap is direct, at the zone-boundary point k = (0.5, 0.5, 0). Both edges of the gap belong to the majority spin. r²SCAN puts the filled 5f levels of neptunium too high and the empty ones too low, so the real gap may be much wider than r²SCAN's, as it was by 1.5 to 2 eV in our tests of three dioxides. Here k is in the reciprocal axes of the conventional cell."]}, "run_times": {"relaxation_and_ground_state": ["The learned potential PET-OMat, first guess at the structure, which DFT may not use (9 atoms): 12 s on 4 vCPUs (AMD EPYC).", "r²SCAN single point, 9 runs: from 6 s (9 atoms, 32 k-points, light settings) to 37 s (18 atoms, 16 k-points, spin-polarised, light settings) on 4 vCPUs (Intel Xeon), summing to 3.1 min.", "r²SCAN single point, 11 runs (spin-polarised): from 9 s (18 atoms, 16 k-points, light settings) to 39 s (18 atoms, 24 k-points, light settings) on 16 vCPUs, summing to 3.5 min.", "r²SCAN relaxation (9 atoms, 48 k-points, spin-polarised, 7 steps): 18 s on 16 vCPUs (AMD EPYC).", "r²SCAN single point with band energies, 2 runs (9 atoms, 240 k-points, spin-polarised): 19 s (bands at 32 k-points) and 23 s (bands at 103 k-points) on 16 vCPUs (AMD EPYC).", "r²SCAN single point with band energies (9 atoms, 32 k-points, bands at 19 k-points, spin-polarised): 19 s on 4 vCPUs (Intel Xeon).", "r²SCAN+SOC single point with band energies, 2 runs (9 atoms, 32 k-points): 15 s (bands at 19 k-points) and 69 s (with a search for the band edges over many further k-points) on 16 vCPUs (AMD EPYC).", "Together these used 1.8 vCPU-hours."]}}